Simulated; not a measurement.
{"formula": "TlFe(SeO4)2", "space_group": "R-3", "property": "magnetic ground state among collinear orders", "method": {"name": "r²SCAN+U (U = 2.5 eV on Fe)", "program": "dft", "known_error": "On oxides and halides with a U in our tests, it told rightly whether a magnet has a net moment or is an antiferromagnet in 158 of 184, missed measured ordered moments by 0.3 μB on average, and gave an order to 10 of 11 that really have none. Its competing phases and elements may have used any of our builds. Put on one zero, their energies agreed within 0.13 meV per atom in nine of ten, but about one magnetic run in fifty ended in another state."}, "notes": ["The moments are spins alone, and a site's is that within a sphere whose radius is about 0.4 of its atom's shortest bond.", "A label such as O2 counts that element's sites, in the structure's order.", "The values with spin–orbit coupling rest on a further run, with no atom moved and the spins started along c. All the others leave it out.", "In our tests on oxides, the gap in r²SCAN with a U missed measured ones by 0.5 eV on average, and was about as often too wide as too narrow.", "The nearest spins form triangles, whose three spins can't all be opposed. So a non-collinear order, which this search leaves out, may be lower."], "caution": "Some of these results are doubtful; see the notes after them.", "values": {"magnetic_order": "antiferromagnetic", "kind_of_order_is_decided_in_this_method": false, "net_moment_μB_per_formula_unit": 0.0, "site_moments_μB": {"Fe": [4.06, -4.06], "O2": [0.07, -0.07]}, "with_spin_orbit": {"sizes_of_spin_moments_μB": {"Fe": 4.06}}, "without_it_on_the_same_k_points": {"sizes_of_spin_moments_μB": {"Fe": 4.06}}, "list_of_orders": [{"order": "the ground state's order (spins opposed in 2/3 of the Fe–Fe pairs at 4.99 Å and 1/3 at 8.91 Å)", "energy_meV_per_magnetic_atom": -0.6}, {"order": "spins opposed in 2/3 of the Fe–Fe pairs at 4.99 Å and 2/3 at 8.91 Å", "energy_meV_per_magnetic_atom": -0.6}, {"order": "spins opposed in none of the Fe–Fe pairs at 4.99 Å and all at 8.91 Å", "energy_meV_per_magnetic_atom": -0.1}, {"order": "parallel spins", "energy_meV_per_magnetic_atom": 0}]}, "structure": {"cell": {"a": 4.992, "c": 25.297}, "sites": [["Tl", "3a", 0, 0, 0], ["Fe", "3b", 0, 0, 0.5], ["Se", "6c", 0, 0, 0.235], ["O", "6c", 0, 0, 0.2991], ["O", "18f", 0.007, 0.3678, 0.8803]], "relaxed_in": "r²SCAN+U (U = 2.5 eV on Fe)", "starting_structure": "a calculated one from the Alexandria database"}, "ground_state": {"method": "r²SCAN+U", "program": "dft", "energy_above_hull_meV_per_atom": 0}, "notes_on_the_results": {"notes": ["By their coarse meshes of k-points, the list's energies can be several meV off.", "The lowest orders that were compared lie within 1 meV per magnetic atom of each other, so in this method the crystal would order only below about 10 K, if at all, unless other pairs of spins couple more strongly.", "The magnetic order is undecided, since the lowest states are too close to rank with confidence. One of them has a net moment of 5.0 μB per formula unit, and the values are for another. Spins are opposed in 2/3 of the Fe–Fe pairs at 4.99 Å. The spins form alternating (101) layers, 4.3 Å apart.", "This is the lowest state found from five collinear starts. The list's distances and energies, per Fe, are from rougher runs with fewer k-points, on the structure relaxed from parallel spins. With the full k-points, and relaxed only where that promised a gain, this state lies 0.5 meV per Fe below parallel spins. Relaxing this order promised next to no gain, so its structure is the one to which the parallel start relaxed. The gap depends on the order: in r²SCAN+U and on the same k-points, another state, with a net moment of 5.0 μB per formula unit, has a gap that is 0.09 eV narrower. The list leaves out the state without moments, which lies at +2948."]}}